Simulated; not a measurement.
{"formula": "Hf4SnC2Bi", "space_group": "P-6m2", "property": "Bader charges", "method": {"name": "r²SCAN, with Bader's analysis of the density", "program": "our DFT code", "known_error": "In our tests on over 100 crystals, our DFT code's and VASP's mean charges of an element differed by 0.01 e in the median, and by about 0.3 e at most, in perchlorates, where our DFT code's match a calculation with all the electrons."}, "notes": ["A Bader charge is not an oxidation state: in a salt it's usually smaller, and in an alloy it also counts how the atoms share the space.", "Our own script averages the atoms' charges, and gives any maximum of the density on a bond between two like atoms of a non-metal or metalloid to those atoms.", "Electrons between the atoms, as in an electride, count as an atom's unless the density has a maximum there.", "The values leave out spin–orbit coupling."], "structure": {"cell": {"a": 3.385, "c": 14.308}, "sites": [["Hf", "2g", 0, 0, 0.3326], ["Hf", "2h", "1/3", "2/3", 0.1657], ["Sn", "1a", 0, 0, 0], ["C", "2i", "2/3", "1/3", 0.2499], ["Bi", "1d", "1/3", "2/3", 0.5]], "relaxed_in": "r²SCAN", "starting_structure": "a calculated one from the Open Quantum Materials Database"}, "values": {"mean_charges_e": {"Hf": 1.64, "Sn": -1.0, "C": -2.3, "Bi": -0.95}, "mean_basin_volumes_Å3": {"Hf": 13.9, "Sn": 28.3, "C": 14.6, "Bi": 28.9}}, "ground_state": {"method": "r²SCAN", "program": "our DFT code", "energy_above_hull_meV_per_atom": 38, "magnetic_order": "none"}, "run_times": {"this_property": ["Our DFT code, r²SCAN single point with Bader charges (8 atoms, 900 k-points): 40 s on 4 vCPUs (AMD EPYC)."]}}